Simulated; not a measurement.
{"material": "amorphous Hf₀.₅Nb₀.₅O₁.₃₇N₀.₅₉ on GaN", "family": "amorphous insulators on GaN and silicon carbide", "design": {"channel": "GaN", "host": "Nb", "guest": "Hf", "share": 0.5, "nitrogen": 0.3}, "what": "one cell of amorphous Hf₀.₅Nb₀.₅O₁.₃₇N₀.₅₉", "formula": "Hf17Nb17N19O48", "method": "Quenched from the melt with the learned potential PET-MAD, which also gave the vibrations, and relaxed with its cell in r²SCAN (our DFT code). The gap with vibrations is from one snapshot, so its difference from the gap at rest is noisy. A gap is at Γ. It passes over one filled level for every 20 anions, and up to as many empty ones that are spread over fewer than ten atoms. The optical permittivity is from r²SCAN in VASP.", "check_against_measurements": {"summary": "Barriers for holes were compared with 18 photoemission values from three groups, mostly of simple oxides on GaN. A change of insulator within one group's values was 0.63 eV off, against 1.03 eV for predicting no change, but among the metal oxides alone it was hardly better than predicting no change. Barriers for electrons failed the same check (1.6 eV off, no better than no change), and oxynitrides, the interface's own dipole and the other properties are unchecked.", "properties": {"barrier for holes": {"bar": "missed, with an error in a change of 0.63 eV, where 0.5 was allowed and predicting no change gives 1.03", "least_change_taken_as_resolved": "0.65 eV"}}, "failed": {"barrier for electrons": "an error in a change of 1.63 eV, against a bar of 0.50 and 1.60 for predicting no change"}}, "known_limit": "Against 12 measured cases on GaN and SiC, ten of this method's conduction edges were within about 0.8 eV, as often high as low. MgO's was about 3 eV too low, and that of an oxide of Al and Ti 1.5 eV too high. So a change in the barrier for electrons between insulators was no better than predicting none.", "caveats": ["By our own rule, a cell is partly crystallised if its cations' strongest Bragg peak is over half a perfect crystal's. Glassy ones have 0.15 to 0.4 of it, and some lie between.", "The hybrid's gaps of these glasses can miss those of real films by about 2 eV either way. Silica's is 9.9 eV against a measured 8.9 (Afanas'ev and Stesmans, 2000), and MgO's barriers on GaN are 2.3 eV for holes and 0.1 for electrons, against a measured 1.2 and 2.8 (Supardan and colleagues, 2019)."], "quench_ps": 13.8, "partly_crystallised": false, "gap_ev": {"r2scan": 2.798, "hse06": 3.596, "dielectric_dependent_pbe0": 3.561, "dielectric_dependent_pbe0_with_vibrations": 3.667}, "cations": {"Hf": {"anions_around": 6.294, "median_bond_angstrom": 2.136}, "Nb": {"anions_around": 5.882, "median_bond_angstrom": 2.005}}, "largest_force_left_ev_angstrom": 0.018, "structure_from_learned_potential": {"lattice_angstrom": [[11.075, 0.0, 0.0], [0.0, 11.075, 0.0], [0.0, 0.0, 11.075]], "sites_fractional": [["O", 0.3145, 0.9587, 0.2366], ["N", 0.8648, 0.5449, 0.4614], ["N", 0.9436, 0.9194, 0.7982], ["O", 0.8713, 0.8563, 0.0851], ["Nb", 0.7754, 0.4285, 0.5625], ["N", 0.3939, 0.8475, 0.0088], ["O", 0.2601, 0.9, 0.801], ["O", 0.0504, 0.9247, 0.2237], ["N", 0.2351, 0.4671, 0.7305], ["Hf", 0.6115, 0.892, 0.5273], ["Hf", 0.7614, 0.6935, 0.0305], ["O", 0.6272, 0.2372, 0.7158], ["O", 0.968, 0.7667, 0.3617], ["Hf", 0.342, 0.9775, 0.4188], ["O", 0.1955, 0.7494, 0.149], ["O", 0.4279, 0.3919, 0.413], ["Hf", 0.2361, 0.7755, 0.9575], ["O", 0.3102, 0.4187, 0.1681], ["O", 0.7219, 0.1907, 0.2052], ["O", 0.5645, 0.0524, 0.8683], ["Nb", 0.335, 0.5262, 0.8586], ["O", 0.4985, 0.0544, 0.5154], ["O", 0.1852, 0.3742, 0.376], ["Hf", 0.0056, 0.4609, 0.3638], ["O", 0.0299, 0.3542, 0.0709], ["Hf", 0.8786, 0.7677, 0.7032], ["Nb", 0.9712, 0.2561, 0.9143], ["O", 0.3026, 0.5725, 0.3602], ["N", 0.7439, 0.7159, 0.839], ["O", 0.015, 0.435, 0.8624], ["Nb", 0.449, 0.3295, 0.0728], ["N", 0.0303, 0.1063, 0.9938], ["N", 0.6681, 0.5116, 0.6581], ["Nb", 0.2743, 0.2619, 0.2807], ["Hf", 0.0032, 0.751, 0.1814], ["O", 0.8141, 0.3011, 0.9764], ["Hf", 0.1463, 0.043, 0.8254], ["Nb", 0.2904, 0.2817, 0.7576], ["Nb", 0.4894, 0.5244, 0.3083], ["Nb", 0.0541, 0.5071, 0.0141], ["O", 0.4784, 0.8605, 0.3815], ["Hf", 0.1744, 0.0239, 0.1275], ["N", 0.0752, 0.5586, 0.2127], ["O", 0.9246, 0.0978, 0.4823], ["Nb", 0.2468, 0.5874, 0.2005], ["Nb", 0.7704, 0.6783, 0.3803], ["Hf", 0.7291, 0.3651, 0.1259], ["Nb", 0.6197, 0.6586, 0.7337], ["N", 0.2225, 0.5706, 0.997], ["O", 0.9808, 0.2938, 0.4262], ["O", 0.645, 0.8119, 0.1189], ["O", 0.5922, 0.2783, 0.9978], ["N", 0.6221, 0.5939, 0.3804], ["O", 0.8552, 0.3793, 0.2604], ["O", 0.725, 0.8466, 0.3866], ["O", 0.4058, 0.3298, 0.6275], ["N", 0.1481, 0.1784, 0.2244], ["N", 0.3676, 0.5997, 0.5798], ["N", 0.3653, 0.3553, 0.9065], ["O", 0.296, 0.1615, 0.4268], ["Nb", 0.7224, 0.986, 0.1633], ["Hf", 0.825, 0.213, 0.3526], ["O", 0.4302, 0.657, 0.1952], ["N", 0.8736, 0.153, 0.811], ["Nb", 0.914, 0.9796, 0.9573], ["N", 0.7025, 0.2858, 0.4749], ["O", 0.9136, 0.3862, 0.6568], ["O", 0.1355, 0.236, 0.8309], ["O", 0.1023, 0.8954, 0.9859], ["O", 0.1296, 0.0008, 0.4248], ["O", 0.0822, 0.0841, 0.6553], ["O", 0.8496, 0.0255, 0.2897], ["O", 0.4032, 0.2015, 0.1658], ["O", 0.5622, 0.0064, 0.1951], ["O", 0.7265, 0.7417, 0.5926], ["O", 0.9361, 0.8799, 0.5609], ["N", 0.5085, 0.8035, 0.6716], ["O", 0.1143, 0.5197, 0.5185], ["O", 0.2753, 0.0717, 0.9759], ["Hf", 0.6895, 0.1782, 0.8738], ["Nb", 0.0527, 0.4931, 0.6834], ["O", 0.3242, 0.114, 0.7522], ["N", 0.5525, 0.4216, 0.1833], ["O", 0.7252, 0.5261, 0.0431], ["N", 0.0065, 0.6435, 0.7203], ["Hf", 0.4072, 0.9851, 0.8852], ["O", 0.2778, 0.8601, 0.5379], ["Hf", 0.4685, 0.8446, 0.1828], ["Hf", 0.8909, 0.0433, 0.6573], ["Nb", 0.9747, 0.9378, 0.3936], ["Hf", 0.5468, 0.2265, 0.563], ["N", 0.7574, 0.0444, 0.0084], ["O", 0.1835, 0.3012, 0.6023], ["O", 0.4944, 0.5895, 0.8416], ["O", 0.9545, 0.6489, 0.0186], ["Hf", 0.1085, 0.1767, 0.4959], ["O", 0.826, 0.6661, 0.2191], ["O", 0.2747, 0.6879, 0.7994], ["Nb", 0.2932, 0.4557, 0.5255], ["Nb", 0.3455, 0.7537, 0.6494], ["O", 0.7213, 0.0018, 0.6168]]}, "structure_after_r2scan": {"lattice_angstrom": [[11.0, 0.011, -0.232], [0.011, 11.326, 0.135], [-0.232, 0.135, 10.86]], "sites_fractional": [["O", 0.3177, 0.9596, 0.2406], ["N", 0.8866, 0.5504, 0.4773], ["N", 0.9463, 0.9248, 0.801], ["O", 0.8736, 0.8523, 0.0846], ["Nb", 0.757, 0.4383, 0.5474], ["N", 0.3905, 0.8476, 0.015], ["O", 0.2602, 0.9133, 0.8088], ["O", 0.0572, 0.9211, 0.2266], ["N", 0.2227, 0.4722, 0.725], ["Hf", 0.6156, 0.8837, 0.5207], ["Hf", 0.7632, 0.6908, 0.0291], ["O", 0.6105, 0.2244, 0.7066], ["O", 0.9692, 0.7714, 0.3652], ["Hf", 0.3433, 0.9792, 0.4228], ["O", 0.1999, 0.7466, 0.1497], ["O", 0.4379, 0.3789, 0.4162], ["Hf", 0.2329, 0.782, 0.9549], ["O", 0.3107, 0.4157, 0.1661], ["O", 0.7218, 0.2026, 0.2044], ["O", 0.5654, 0.0433, 0.868], ["Nb", 0.3267, 0.5322, 0.8503], ["O", 0.5064, 0.0503, 0.5057], ["O", 0.1871, 0.3728, 0.3776], ["Hf", 0.0056, 0.4596, 0.3598], ["O", 0.0201, 0.3677, 0.0704], ["Hf", 0.8774, 0.775, 0.7049], ["Nb", 0.9652, 0.2576, 0.9111], ["O", 0.3157, 0.5593, 0.3594], ["N", 0.7469, 0.7168, 0.8361], ["O", 0.0116, 0.4342, 0.8515], ["Nb", 0.4478, 0.3281, 0.073], ["N", 0.0245, 0.1133, 0.0034], ["N", 0.6577, 0.5073, 0.6567], ["Nb", 0.2799, 0.2644, 0.2865], ["Hf", 0.0103, 0.75, 0.1856], ["O", 0.8072, 0.3013, 0.9659], ["Hf", 0.1434, 0.0486, 0.832], ["Nb", 0.282, 0.2869, 0.7623], ["Nb", 0.5006, 0.5136, 0.3117], ["Nb", 0.0488, 0.5124, 0.0005], ["O", 0.4738, 0.8539, 0.3872], ["Hf", 0.1748, 0.0303, 0.136], ["N", 0.0821, 0.5607, 0.2146], ["O", 0.9264, 0.0998, 0.4768], ["Nb", 0.2496, 0.5832, 0.1956], ["Nb", 0.7826, 0.6734, 0.3852], ["Hf", 0.7302, 0.3654, 0.1182], ["Nb", 0.6191, 0.6522, 0.7335], ["N", 0.2197, 0.5762, 0.9909], ["O", 0.9813, 0.2967, 0.4284], ["O", 0.6442, 0.8019, 0.1175], ["O", 0.584, 0.2733, 0.9924], ["N", 0.6454, 0.5672, 0.3918], ["O", 0.8483, 0.3879, 0.2656], ["O", 0.7187, 0.8341, 0.3726], ["O", 0.3988, 0.3336, 0.6341], ["N", 0.1506, 0.1788, 0.2369], ["N", 0.374, 0.5939, 0.5816], ["N", 0.3586, 0.3663, 0.909], ["O", 0.3074, 0.1654, 0.4419], ["Nb", 0.7247, 0.9633, 0.1629], ["Hf", 0.8185, 0.2199, 0.3564], ["O", 0.4435, 0.6523, 0.2065], ["N", 0.8678, 0.1512, 0.81], ["Nb", 0.9142, 0.9852, 0.9607], ["N", 0.6944, 0.287, 0.4735], ["O", 0.8921, 0.3898, 0.6564], ["O", 0.1292, 0.2372, 0.8355], ["O", 0.1057, 0.9082, 0.9889], ["O", 0.136, 0.0076, 0.4282], ["O", 0.0826, 0.0882, 0.6569], ["O", 0.8486, 0.0177, 0.2874], ["O", 0.4053, 0.2042, 0.1763], ["O", 0.5661, 0.994, 0.195], ["O", 0.735, 0.7358, 0.5839], ["O", 0.9424, 0.8857, 0.56], ["N", 0.5175, 0.7945, 0.663], ["O", 0.12, 0.5242, 0.5101], ["O", 0.2746, 0.0804, 0.9877], ["Hf", 0.6814, 0.1747, 0.8702], ["Nb", 0.0297, 0.5013, 0.6637], ["O", 0.3239, 0.1253, 0.763], ["N", 0.5557, 0.4228, 0.1777], ["O", 0.7317, 0.5266, 0.0351], ["N", 0.0006, 0.6457, 0.7194], ["Hf", 0.4042, 0.9935, 0.9001], ["O", 0.2766, 0.8536, 0.5331], ["Hf", 0.4709, 0.8364, 0.191], ["Hf", 0.8914, 0.0461, 0.6554], ["Nb", 0.9804, 0.9404, 0.3939], ["Hf", 0.528, 0.2283, 0.5467], ["N", 0.7563, 0.0406, 0.0131], ["O", 0.1755, 0.3038, 0.6049], ["O", 0.4928, 0.5927, 0.8383], ["O", 0.957, 0.6547, 0.0157], ["Hf", 0.1114, 0.1798, 0.4938], ["O", 0.8356, 0.659, 0.2222], ["O", 0.2756, 0.7003, 0.7942], ["Nb", 0.2926, 0.4553, 0.5287], ["Nb", 0.3532, 0.7464, 0.642], ["O", 0.7279, 0.9859, 0.6177]]}, "run_times": ["r²SCAN and HSE06 on the channel's crystal in our DFT code (4 atoms): 11 s on 16 vCPUs (Intel Xeon).", "melt, quench and vibrations of the glass with PET-MAD, 6 runs (101 atoms): 1,695 to 5,231 s each on 4 vCPUs (AMD EPYC).", "r²SCAN relaxation of the glass in our DFT code, 6 runs (101 atoms): 303 to 1,516 s each on 16 vCPUs (Intel Xeon).", "levels of the glass in our DFT code, once with HSE06 and twice with dielectric-dependent PBE0, 6 runs (101 atoms): 376 to 918 s each on 16 vCPUs (Intel Xeon).", "melt and quench of the insulator on the channel with PET-MAD, 10 runs (282 atoms): 659 to 2,137 s each on 16 vCPUs (AMD EPYC, Intel Xeon).", "r²SCAN relaxation of the stack in our DFT code, 10 runs (372 atoms): 440 to 1,296 s each on 16 vCPUs (Intel Xeon)."]}